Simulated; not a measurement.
{"material": "amorphous Nd₀.₆Ti₀.₄O₁.₇ on GaN", "family": "amorphous insulators on GaN and silicon carbide", "design": {"channel": "GaN", "host": "Nd", "guest": "Ti", "share": 0.4, "nitrogen": 0}, "what": "one cell of amorphous Nd₀.₆Ti₀.₄O₁.₇", "formula": "Nd22Ti15O63", "method": "Quenched from the melt with the learned potential PET-MAD, which also gave the vibrations, and relaxed with its cell in r²SCAN (our DFT code). The gap with vibrations is from one snapshot, so its difference from the gap at rest is noisy. A gap is at Γ. It passes over one filled level for every 20 anions, and up to as many empty ones that are spread over fewer than ten atoms. The optical permittivity is from r²SCAN in VASP.", "check_against_measurements": {"summary": "Barriers for holes were compared with 18 photoemission values from three groups, mostly of simple oxides on GaN. A change of insulator within one group's values was 0.63 eV off, against 1.03 eV for predicting no change, but among the metal oxides alone it was hardly better than predicting no change. Barriers for electrons failed the same check (1.6 eV off, no better than no change), and oxynitrides, the interface's own dipole and the other properties are unchecked.", "properties": {"barrier for holes": {"bar": "missed, with an error in a change of 0.63 eV, where 0.5 was allowed and predicting no change gives 1.03", "least_change_taken_as_resolved": "0.65 eV"}}, "failed": {"barrier for electrons": "an error in a change of 1.63 eV, against a bar of 0.50 and 1.60 for predicting no change"}}, "known_limit": "Against 12 measured cases on GaN and SiC, ten of this method's conduction edges were within about 0.8 eV, as often high as low. MgO's was about 3 eV too low, and that of an oxide of Al and Ti 1.5 eV too high. So a change in the barrier for electrons between insulators was no better than predicting none. Where our DFT code holds a lanthanide's 4f shell in the core, it uses pslibrary's PAW files with an added f projector. That projector was set by agreement with VASP, so a repeat in VASP isn't wholly independent.", "caveats": ["The learned potential treated Nd as La. DFT has Nd with its 4f shell in the core, so the edges leave out any 4f levels.", "By our own rule, a cell is partly crystallised if its cations' strongest Bragg peak is over half a perfect crystal's. Glassy ones have 0.15 to 0.4 of it, and some lie between.", "The hybrid's gaps of these glasses can miss those of real films by about 2 eV either way. Silica's is 9.9 eV against a measured 8.9 (Afanas'ev and Stesmans, 2000), and MgO's barriers on GaN are 2.3 eV for holes and 0.1 for electrons, against a measured 1.2 and 2.8 (Supardan and colleagues, 2019)."], "quench_ps": 14.4, "partly_crystallised": false, "density_g_cm3": 5.782, "optical_permittivity_zz": 4.355, "gap_ev": {"r2scan": 3.82, "hse06": 4.972, "dielectric_dependent_pbe0": 5.54, "dielectric_dependent_pbe0_with_vibrations": 5.228}, "cations": {"Nd": {"anions_around": 7.545, "median_bond_angstrom": 2.45}, "Ti": {"anions_around": 5.067, "median_bond_angstrom": 1.898}}, "largest_force_left_ev_angstrom": 0.037, "structure_from_learned_potential": {"lattice_angstrom": [[11.402, 0.0, 0.0], [0.0, 11.402, 0.0], [0.0, 0.0, 11.402]], "sites_fractional": [["O", 0.6254, 0.9666, 0.6005], ["Nd", 0.5385, 0.971, 0.1838], ["Nd", 0.081, 0.7684, 0.8691], ["O", 0.8725, 0.4284, 0.6364], ["Nd", 0.5451, 0.9545, 0.8452], ["O", 0.2644, 0.4869, 0.4703], ["O", 0.4105, 0.1258, 0.1622], ["Nd", 0.2417, 0.9369, 0.5653], ["O", 0.9752, 0.6759, 0.6501], ["Ti", 0.2319, 0.3643, 0.5712], ["Nd", 0.7412, 0.2487, 0.2879], ["O", 0.203, 0.8284, 0.034], ["O", 0.4611, 0.1442, 0.7814], ["O", 0.7098, 0.8345, 0.8494], ["O", 0.5815, 0.8822, 0.3902], ["Nd", 0.1415, 0.6378, 0.5237], ["O", 0.7971, 0.5688, 0.2219], ["O", 0.2492, 0.6658, 0.3109], ["Nd", 0.4708, 0.5225, 0.4872], ["O", 0.9104, 0.8521, 0.2606], ["O", 0.0813, 0.615, 0.1084], ["Nd", 0.4096, 0.2467, 0.3262], ["O", 0.1611, 0.3994, 0.0334], ["O", 0.7263, 0.0311, 0.2803], ["O", 0.0147, 0.0758, 0.4669], ["O", 0.6561, 0.327, 0.8955], ["O", 0.2679, 0.3009, 0.7285], ["O", 0.08, 0.8386, 0.4472], ["O", 0.6319, 0.3887, 0.4236], ["Ti", 0.7504, 0.4555, 0.5221], ["Ti", 0.9044, 0.4978, 0.3189], ["Ti", 0.3611, 0.7225, 0.7454], ["O", 0.0211, 0.1788, 0.77], ["O", 0.9702, 0.4083, 0.2025], ["O", 0.8969, 0.7556, 0.9991], ["O", 0.0478, 0.0263, 0.9857], ["Ti", 0.2979, 0.1586, 0.7947], ["O", 0.8369, 0.0969, 0.9083], ["Nd", 0.496, 0.2392, 0.0009], ["O", 0.1269, 0.4662, 0.653], ["O", 0.27, 0.6741, 0.8824], ["O", 0.0366, 0.5642, 0.8599], ["O", 0.6244, 0.4465, 0.6355], ["Ti", 0.6848, 0.023, 0.4439], ["Nd", 0.0992, 0.7717, 0.2132], ["O", 0.0805, 0.0101, 0.2641], ["Ti", 0.5278, 0.8388, 0.5418], ["Nd", 0.5891, 0.5259, 0.8241], ["Nd", 0.5419, 0.5155, 0.1529], ["O", 0.2778, 0.1755, 0.9507], ["Ti", 0.9383, 0.5446, 0.7301], ["Ti", 0.3569, 0.7657, 0.0005], ["O", 0.6136, 0.0629, 0.0144], ["Nd", 0.7335, 0.7457, 0.3255], ["O", 0.4233, 0.8667, 0.6756], ["O", 0.4122, 0.9197, 0.0063], ["Ti", 0.7908, 0.2519, 0.8627], ["Ti", 0.9783, 0.0492, 0.8414], ["O", 0.3821, 0.774, 0.4724], ["O", 0.1788, 0.2333, 0.2361], ["O", 0.212, 0.765, 0.6839], ["O", 0.2717, 0.0849, 0.4129], ["Ti", 0.3862, 0.7423, 0.3048], ["Nd", 0.5793, 0.2304, 0.6098], ["O", 0.6858, 0.5994, 0.9982], ["O", 0.3477, 0.8831, 0.2456], ["Nd", 0.8421, 0.9939, 0.1025], ["O", 0.5565, 0.1276, 0.417], ["Nd", 0.942, 0.2356, 0.586], ["Nd", 0.2445, 0.0252, 0.1009], ["O", 0.8619, 0.371, 0.4174], ["Nd", 0.0389, 0.2455, 0.0552], ["Nd", 0.1873, 0.4706, 0.2277], ["Nd", 0.2364, 0.4628, 0.8659], ["O", 0.136, 0.2734, 0.4821], ["O", 0.8785, 0.1777, 0.1546], ["O", 0.8038, 0.6065, 0.7861], ["O", 0.9632, 0.9124, 0.759], ["Nd", 0.9139, 0.5318, 0.0326], ["O", 0.4725, 0.7449, 0.8707], ["O", 0.226, 0.0311, 0.7387], ["Ti", 0.9682, 0.9353, 0.3944], ["O", 0.8245, 0.899, 0.4718], ["O", 0.4014, 0.3201, 0.5351], ["O", 0.4018, 0.5821, 0.6907], ["O", 0.7927, 0.5914, 0.4585], ["Nd", 0.8053, 0.7977, 0.6656], ["O", 0.9034, 0.3491, 0.9242], ["O", 0.5303, 0.6513, 0.3191], ["O", 0.6883, 0.8258, 0.1149], ["O", 0.5831, 0.3115, 0.1751], ["Ti", 0.1362, 0.1384, 0.3606], ["O", 0.4468, 0.4495, 0.9552], ["O", 0.0298, 0.5859, 0.3548], ["Ti", 0.7394, 0.7493, 0.9826], ["O", 0.3895, 0.4384, 0.2644], ["O", 0.6144, 0.7183, 0.579], ["O", 0.4054, 0.6844, 0.124], ["O", 0.7675, 0.1519, 0.4889], ["O", 0.7674, 0.225, 0.7103]]}, "structure_after_r2scan": {"lattice_angstrom": [[11.033, 0.056, -0.17], [0.056, 11.544, 0.061], [-0.17, 0.061, 11.051]], "sites_fractional": [["O", 0.6323, 0.959, 0.6075], ["Nd", 0.5317, 0.9597, 0.1792], ["Nd", 0.0743, 0.757, 0.8721], ["O", 0.8723, 0.4119, 0.6496], ["Nd", 0.5442, 0.9498, 0.8417], ["O", 0.2564, 0.4949, 0.4629], ["O", 0.4211, 0.1255, 0.1647], ["Nd", 0.2246, 0.9426, 0.5727], ["O", 0.9738, 0.6776, 0.6459], ["Ti", 0.2295, 0.375, 0.5678], ["Nd", 0.7445, 0.2394, 0.2892], ["O", 0.1917, 0.8342, 0.0336], ["O", 0.4439, 0.1307, 0.7842], ["O", 0.7151, 0.8381, 0.8596], ["O", 0.5806, 0.8867, 0.3894], ["Nd", 0.1429, 0.6501, 0.5221], ["O", 0.7892, 0.5718, 0.2194], ["O", 0.2433, 0.6682, 0.3083], ["Nd", 0.4688, 0.524, 0.4817], ["O", 0.9072, 0.8774, 0.2576], ["O", 0.0847, 0.6182, 0.1095], ["Nd", 0.4266, 0.2543, 0.324], ["O", 0.1552, 0.4064, 0.0355], ["O", 0.7003, 0.0376, 0.2689], ["O", 0.0634, 0.0616, 0.4956], ["O", 0.6476, 0.3009, 0.8459], ["O", 0.2664, 0.3051, 0.7332], ["O", 0.0806, 0.8406, 0.4445], ["O", 0.6263, 0.3984, 0.405], ["Ti", 0.7455, 0.4426, 0.523], ["Ti", 0.8968, 0.4977, 0.3228], ["Ti", 0.3622, 0.7226, 0.7461], ["O", 0.994, 0.2008, 0.7706], ["O", 0.9675, 0.4077, 0.2058], ["O", 0.9004, 0.7479, 0.0078], ["O", 0.0472, 0.0466, 0.9921], ["Ti", 0.2801, 0.1615, 0.8017], ["O", 0.8341, 0.098, 0.8858], ["Nd", 0.5045, 0.233, 0.9982], ["O", 0.1262, 0.478, 0.6543], ["O", 0.2709, 0.6713, 0.8872], ["O", 0.0374, 0.5596, 0.8607], ["O", 0.6141, 0.4432, 0.6305], ["Ti", 0.69, 0.0192, 0.446], ["Nd", 0.0886, 0.7788, 0.2136], ["O", 0.0994, 0.0202, 0.2681], ["Ti", 0.5246, 0.8391, 0.545], ["Nd", 0.591, 0.5192, 0.8214], ["Nd", 0.5504, 0.5135, 0.1584], ["O", 0.2721, 0.1857, 0.9595], ["Ti", 0.9416, 0.5409, 0.7217], ["Ti", 0.3513, 0.7712, 0.0035], ["O", 0.6207, 0.0546, 0.0105], ["Nd", 0.7358, 0.7438, 0.3317], ["O", 0.4174, 0.8735, 0.6774], ["O", 0.4041, 0.9251, 0.9978], ["Ti", 0.8088, 0.2472, 0.8251], ["Ti", 0.997, 0.0528, 0.8336], ["O", 0.3762, 0.7675, 0.4772], ["O", 0.1978, 0.2378, 0.2414], ["O", 0.2065, 0.7698, 0.6884], ["O", 0.3024, 0.0888, 0.4288], ["Ti", 0.3835, 0.7417, 0.3041], ["Nd", 0.5586, 0.2391, 0.6415], ["O", 0.6876, 0.5912, 0.9969], ["O", 0.3393, 0.8812, 0.2416], ["Nd", 0.8219, 0.0054, 0.0857], ["O", 0.5942, 0.1512, 0.446], ["Nd", 0.9485, 0.2256, 0.5664], ["Nd", 0.2424, 0.0285, 0.1049], ["O", 0.8615, 0.3603, 0.42], ["Nd", 0.0367, 0.2508, 0.0623], ["Nd", 0.1837, 0.4773, 0.2334], ["Nd", 0.2406, 0.4656, 0.8697], ["O", 0.1343, 0.2811, 0.4776], ["O", 0.8757, 0.1746, 0.1557], ["O", 0.8005, 0.6032, 0.7803], ["O", 0.9622, 0.9111, 0.7696], ["Nd", 0.9172, 0.5277, 0.0312], ["O", 0.4764, 0.7484, 0.8745], ["O", 0.1802, 0.0429, 0.7548], ["Ti", 0.9598, 0.9489, 0.4025], ["O", 0.826, 0.8752, 0.4765], ["O", 0.3967, 0.3288, 0.5308], ["O", 0.4033, 0.5816, 0.6936], ["O", 0.7901, 0.5786, 0.4621], ["Nd", 0.8021, 0.7935, 0.6738], ["O", 0.8886, 0.347, 0.9328], ["O", 0.5365, 0.6542, 0.3245], ["O", 0.6848, 0.8183, 0.124], ["O", 0.5891, 0.3127, 0.1673], ["Ti", 0.1604, 0.1383, 0.3684], ["O", 0.4533, 0.4422, 0.9559], ["O", 0.0191, 0.5932, 0.356], ["Ti", 0.7376, 0.743, 0.9911], ["O", 0.3932, 0.4436, 0.269], ["O", 0.6129, 0.7182, 0.5867], ["O", 0.4131, 0.687, 0.1254], ["O", 0.8416, 0.0927, 0.4404], ["O", 0.7634, 0.2117, 0.6619]]}, "run_times": ["r²SCAN and HSE06 on the channel's crystal in our DFT code (4 atoms): 11 s on 16 vCPUs (Intel Xeon).", "melt, quench and vibrations of the glass with PET-MAD, 6 runs (100 atoms): 1,339 to 1,452 s each on 4 vCPUs (AMD EPYC).", "r²SCAN relaxation of the glass in our DFT code, 6 runs (100 atoms): 347 to 812 s each on 16 vCPUs (AMD EPYC, Intel Xeon).", "levels of the glass in our DFT code, once with HSE06 and twice with dielectric-dependent PBE0, 6 runs (100 atoms): 278 to 523 s each on 16 vCPUs (AMD EPYC, Intel Xeon).", "melt and quench of the insulator on the channel with PET-MAD, 10 runs (285 atoms): 710 to 1,523 s each on 16 vCPUs (AMD EPYC, Intel Xeon).", "r²SCAN relaxation of the stack in our DFT code, 10 runs (375 atoms): 509 to 1,657 s each on 16 vCPUs (AMD EPYC, Intel Xeon)."]}